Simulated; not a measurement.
{"material": "amorphous Sb₃₁As₅Te₆₄", "family": "selector and phase-change alloys", "design": {"base": "Te", "second": "Sb", "second_percent": 31, "third": "As", "third_percent": 5, "fourth": null, "fourth_percent": 0}, "nominal_atomic_percent": {"As": 5.0, "Sb": 31.0, "Te": 64.0}, "method": "One cell of this glass, which learned potentials quenched from the melt and DFT then relaxed. One cell's values scatter about the glass's. The melts were cooled under a load, which was chosen to bring six trial glasses near their measured densities. So fast a quench leaves more disorder than a real glass has, and the composition may really crystallise or unmix. VASP then calculated the cells in r²SCAN+rVV10 at one k-point, without spin. A cell counts as relaxed if no force is over 0.15 eV/Å. A learned potential proposes how the ions follow a strain or a field, and directions in which it slides are pinned. That can leave one cell's modulus a fifth too high. The moduli are Voigt's averages, an upper bound. Neighbours are counted within 0.4 Å of the sum of their covalent radii but not across four-membered rings, and their means are over the atoms. The mean bond length averages each kind of bond's median. The formation energy is from the elements' crystals and molecules, whose runs had their own cutoff and k-meshes, with no correction. The electrons' responses are plain r²SCAN's. The spectrum is of independent electrons on a finer mesh, with the empty bands raised by HSE06's shift. Tauc's line is fitted where α is 100,000 to 400,000 per cm. The index is at 1550 nm, from that spectrum alone. The index leaves out the defects' absorption, below the Tauc gap or under 0.25 eV in r²SCAN. A nearly gapless cell's index can be a fifth from the others'.", "check_against_measurements": {"summary": "Against measurements on chalcogenide films and glasses, this method's mean error, and its root-mean-square error in a change, were: density 3% low and 4% (32 cases, and 1 with no value); Young's modulus 14% low and 20% (32 cases); index 7% high and 11% (18 cases); dielectric constant κ 4% high and 24% (8 cases, and 2 with no value); Tauc gap 22% low and 29% (27 cases). Over amorphous materials of all sorts, they were 1% high and 2% for 50 bond lengths, and 1% high and 13% for 53 coordination numbers. Between like materials the Tauc gap did no better than predicting no change. There were too few cases to judge dielectric constant κ. No formation energy or thermal conductivity was compared.", "properties": {"density": {"bar": "met", "least_change_taken_as_resolved": "10%"}, "Young's modulus": {"bar": "missed, with an error in a change of 20%, against a bar of 13% and 44% for predicting no change", "least_change_taken_as_resolved": "22%"}, "refractive index": {"bar": "missed, with an error in a change of 11%, against a bar of 3.5% and 22% for predicting no change", "least_change_taken_as_resolved": "13%"}, "mean bond length": {"bar": "missed, with an error in a change of 2.7% among films, against a bar of 2% and 22% for predicting no change", "least_change_taken_as_resolved": "4%"}, "mean coordination number": {"bar": "missed, with an error in a change of 13% (15% among films), against a bar of 10% and 69% for predicting no change", "least_change_taken_as_resolved": "17%"}}, "failed": {"Tauc gap, between like materials": "an error in a change of 29%, against a bar of 9% and 24% for predicting no change"}}, "atoms_in_the_cell": {"As": 5, "Sb": 31, "Te": 64}, "density_g_per_cm3": 5.969, "youngs_modulus_gpa": 24.931, "mean_coordination": 2.78, "mean_bond_length_angstrom": 2.909, "formation_energy_ev_per_atom": 0.03, "refractive_index": 5.373, "tauc_gap_ev": 0.507, "bulk_modulus_gpa": 19.436, "shear_modulus_gpa": 9.692, "hse06_gap_between_levels_at_gamma_ev": 0.305, "failures": ["It gave no response to a field. Its gap in r²SCAN is under 0.25 eV, which is too narrow for a finite field."], "structure_from_the_learned_potential": {"cubic_cell_side_angstrom": 14.956, "positions_angstrom": {"As": [[9.003, 2.146, 14.898], [1.749, 9.923, 12.953], [13.1, 4.003, 3.191], [1.854, 9.751, 5.462], [6.854, 4.42, 10.319]], "Sb": [[0.128, 13.424, 5.999], [5.457, 4.195, 7.018], [11.73, 0.768, 13.049], [0.037, 14.865, 0.525], [12.841, 10.48, 2.756], [9.409, 2.433, 4.826], [12.224, 14.849, 3.238], [14.886, 5.414, 10.676], [4.257, 14.739, 0.407], [11.77, 3.441, 9.564], [11.098, 11.643, 13.027], [6.744, 4.572, 2.552], [12.793, 9.358, 13.721], [11.668, 5.004, 13.64], [9.207, 10.906, 1.581], [2.806, 7.937, 11.488], [7.133, 14.058, 12.136], [1.186, 1.961, 7.502], [4.204, 0.351, 9.621], [9.214, 13.102, 8.672], [0.732, 0.765, 11.665], [0.652, 3.748, 1.88], [3.552, 6.471, 0.379], [11.76, 6.184, 5.84], [3.9, 8.523, 6.707], [12.576, 10.025, 6.463], [3.811, 11.537, 12.368], [6.687, 4.993, 13.329], [8.853, 6.105, 9.604], [4.136, 10.724, 1.698], [4.368, 7.133, 4.151]], "Te": [[3.638, 4.069, 1.892], [7.551, 11.07, 9.681], [5.48, 12.535, 8.355], [6.501, 2.237, 4.671], [0.892, 6.12, 13.837], [9.686, 4.435, 2.822], [11.734, 11.937, 9.148], [14.692, 10.244, 0.666], [9.917, 4.332, 7.395], [3.088, 14.877, 6.779], [4.954, 9.48, 14.103], [6.281, 14.71, 6.252], [12.338, 6.494, 11.355], [11.857, 7.822, 8.102], [7.342, 7.522, 11.821], [6.441, 2.626, 0.464], [13.903, 13.735, 12.962], [12.564, 1.771, 0.656], [8.698, 14.515, 14.445], [10.607, 9.936, 10.703], [5.296, 1.175, 12.298], [2.153, 13.475, 10.458], [2.932, 3.946, 5.732], [12.72, 2.174, 5.024], [2.235, 8.146, 2.601], [6.052, 12.902, 1.856], [13.73, 8.24, 4.575], [0.692, 11.073, 7.531], [3.962, 4.794, 12.851], [1.995, 6.343, 7.432], [12.204, 13.164, 5.664], [2.329, 12.739, 0.053], [14.57, 10.485, 11.535], [9.396, 0.174, 3.008], [9.133, 0.301, 10.5], [8.489, 10.862, 13.815], [9.376, 3.045, 12.442], [14.366, 14.86, 9.002], [4.372, 9.813, 10.056], [13.624, 6.3, 0.521], [11.843, 0.896, 8.272], [6.627, 6.808, 0.747], [11.424, 12.621, 1.098], [2.463, 2.705, 9.915], [13.984, 4.425, 8.116], [0.215, 5.179, 4.298], [9.668, 7.467, 13.437], [1.861, 1.704, 14.266], [9.03, 14.012, 5.886], [3.623, 0.373, 3.117], [0.989, 1.235, 3.289], [9.688, 7.561, 4.346], [13.529, 2.872, 12.178], [7.465, 7.856, 7.861], [11.028, 8.691, 1.295], [4.692, 5.624, 9.382], [9.902, 10.171, 5.259], [6.227, 9.187, 3.295], [6.861, 2.353, 8.661], [3.297, 11.767, 4.606], [0.524, 12.336, 3.436], [7.375, 6.115, 5.735], [0.674, 7.993, 9.543], [5.902, 10.816, 5.636]]}}, "structure_relaxed_by_dft": {"cubic_cell_side_angstrom": 15.075, "positions_angstrom": {"As": [[9.015, 2.148, 0.164], [2.042, 10.127, 13.02], [12.876, 4.519, 3.352], [1.965, 9.927, 5.298], [6.87, 4.404, 10.34]], "Sb": [[0.149, 13.501, 5.768], [5.586, 4.313, 6.981], [11.597, 0.703, 12.964], [14.978, 14.736, 0.311], [13.34, 10.61, 2.893], [9.31, 2.736, 4.721], [12.409, 0.14, 3.336], [15.022, 5.408, 11.048], [4.037, 0.003, 0.386], [11.928, 3.395, 9.643], [11.142, 11.663, 13.474], [6.338, 4.577, 2.473], [12.643, 9.232, 14.122], [11.53, 4.996, 13.746], [9.435, 10.92, 1.876], [3.123, 8.093, 11.648], [7.391, 14.03, 12.292], [1.199, 1.969, 7.705], [4.286, 0.2, 9.686], [9.493, 13.09, 8.704], [0.715, 0.659, 11.664], [14.834, 3.66, 1.67], [3.47, 6.351, 0.265], [12.133, 6.201, 6.257], [3.919, 8.564, 6.628], [12.773, 10.137, 6.622], [3.974, 11.797, 12.225], [6.644, 4.964, 13.356], [8.898, 6.128, 9.683], [4.12, 11.019, 1.568], [4.506, 7.312, 4.025]], "Te": [[3.468, 4.088, 1.978], [7.971, 11.143, 9.998], [5.996, 12.81, 8.487], [6.267, 2.322, 4.597], [0.767, 6.547, 13.758], [9.469, 4.588, 2.616], [12.055, 11.975, 9.537], [14.867, 10.149, 0.577], [10.047, 4.406, 7.529], [3.268, 0.133, 6.964], [4.982, 9.7, 14.155], [6.35, 14.951, 6.148], [12.349, 6.387, 11.446], [11.998, 8.024, 8.374], [7.365, 7.562, 11.944], [6.426, 2.557, 0.463], [13.907, 13.644, 12.991], [12.548, 1.619, 0.579], [9.001, 14.631, 14.608], [10.699, 10.071, 11.017], [5.565, 1.011, 12.525], [2.171, 13.432, 10.375], [2.9, 4.1, 5.947], [12.508, 2.515, 5.063], [2.377, 8.244, 2.488], [5.961, 13.242, 1.645], [14.057, 8.202, 4.826], [0.762, 11.17, 7.372], [3.955, 4.557, 12.955], [2.066, 6.397, 7.312], [12.432, 13.179, 5.614], [2.37, 12.91, 14.816], [14.96, 10.391, 11.333], [9.459, 0.296, 3.138], [9.283, 0.239, 10.502], [8.518, 10.885, 14.267], [9.466, 2.904, 12.687], [14.501, 14.841, 8.985], [4.556, 9.91, 10.066], [13.762, 6.197, 0.46], [12.025, 0.884, 8.208], [6.434, 6.829, 0.657], [11.667, 12.67, 1.381], [2.477, 2.613, 10.197], [14.163, 4.452, 8.267], [0.176, 5.288, 4.097], [9.588, 7.392, 13.739], [1.57, 1.755, 14.354], [9.106, 14.235, 5.783], [3.01, 0.196, 3.117], [0.64, 1.493, 3.808], [10.072, 7.524, 4.485], [13.629, 2.754, 12.199], [7.568, 7.9, 7.896], [11.181, 8.638, 1.436], [4.7, 5.584, 9.451], [10.053, 10.136, 5.358], [6.321, 9.415, 3.17], [6.843, 2.351, 8.63], [3.621, 11.936, 4.721], [0.58, 12.374, 3.21], [7.619, 6.32, 5.684], [0.714, 8.113, 9.912], [6.091, 10.955, 5.595]]}}, "run_times": ["melt and quench on a learned NEP in LAMMPS, and an anneal on PET-MAD-S 1.6, 6 runs (100 atoms): 632 to 905 s each on 4 vCPUs (Intel Xeon).", "r²SCAN+rVV10 relaxation in VASP, 6 runs (100 atoms): 872 to 2,457 s each on 16 vCPUs (AMD EPYC, Intel Xeon).", "r²SCAN response to a field in VASP, with no result, 3 runs: 99 to 125 s each on 16 vCPUs (AMD EPYC).", "r²SCAN+rVV10 elastic constants in VASP, 5 runs (100 atoms): 1,282 to 1,897 s each on 16 vCPUs (AMD EPYC, Intel Xeon).", "HSE06 levels in VASP, 4 runs (100 atoms): 160 to 280 s each on 16 vCPUs (AMD EPYC, Intel Xeon).", "r²SCAN optical spectrum in VASP, 4 runs (100 atoms): 731 to 838 s each on 16 vCPUs (AMD EPYC).", "r²SCAN response to a field in VASP (100 atoms): 21,191 s on 16 vCPUs (AMD EPYC).", "r²SCAN+rVV10 elastic constants in VASP, with no result: 454 s on 16 vCPUs (AMD EPYC)."]}